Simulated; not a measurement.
{"formula": "C7H9N3O4", "space_group": "P-1", "property": "relaxed structure and formation energy", "method": {"name": "r²SCAN+rVV10", "program": "dft", "known_error": "On molecular and organic crystals with hydrogen in our tests, none with a Hubbard U, it put 14 formation energies 0.1 eV per atom below their measured enthalpies, and made volumes 5% too small, on average. Its competing phases and elements may have used any of our builds. Put on one zero, their energies agreed within 0.13 meV per atom in nine of ten, but about one magnetic run in fifty ended in another state."}, "notes": ["The hull is built from a list of measured and predicted phases of these elements, in the same method. Most of those were relaxed by a learned potential and then loosely by DFT, which in a few left the potential's cell as it was.", "The formation energy leaves out zero-point energy, which matters with so much hydrogen, and in our tests those of compounds rich in N–H bonds lay 0.06 to 0.19 eV per atom below their measured enthalpies.", "The cohesive energy is relative to free atoms, and not to free molecules.", "An organic compound can lie far above the hull and still keep, since its bonds change only over high barriers.", "The groups are judged by their atoms' distances, and leave out bonds to metals.", "A label such as C1 counts that element's sites, in the structure's order.", "The formation energy is relative to graphite, H₂ molecules, O₂ molecules and N₂ molecules.", "Our list of phases has no other structure of this formula, so none was compared.", "In a crystal of molecules, the gap in r²SCAN+rVV10 was typically 35 to 45% narrower than by G₀W₀ in our tests."], "values": {"formation_energy_eV_per_atom": -0.347, "energy_above_hull_meV_per_atom": 275, "cohesive_energy_eV_per_atom": 4.73, "band_gap_eV": 2.14, "gap_is_direct": false, "least_direct_gap_eV": 2.32, "density_g_per_cm3": 1.64, "volume_Å3_per_atom": 8.76, "magnetic_order": "none", "covalent_groups_of_non_metals_per_formula_unit": {"C6H5NO3": 1, "CH4N2O": 1}, "dimensions_of_bonding": 0, "is_polar": false, "nearest_neighbours_Å": {"H–N": 1.01, "H–O": 1.03, "C–H": 1.08, "O–N": 1.24, "C–O": 1.26, "C–C": 1.37}, "neighbours": {"C1": "2 C at 1.40 Å and 1 N at 1.42 Å", "C2, C4, C5 and C6": "1 H at 1.08 Å and 2 C at 1.37 to 1.41 Å (C–C–C 119 to 121°)", "C3": "1 O at 1.33 Å and 2 C at 1.41 Å", "C7": "1 O at 1.26 Å and 2 N at 1.34 and 1.35 Å", "H1, H4, H6 and H9": "1 C at 1.08 Å", "H2 and H3": "1 N at 1.01 Å, facing 1 O at 2.05 to 2.13 Å (N–H···O 153 to 178°)", "H5": "1 O at 1.03 Å, facing 1 O at 1.50 Å (O–H···O 177°)", "H7": "1 N at 1.01 Å, facing 1 O at 2.41 Å (N–H···O 130°)", "H8": "1 N at 1.02 Å, facing 1 O at 1.91 Å (N–H···O 175°)", "O1 and O3": "1 N at 1.24 Å", "O2": "1 H at 1.03 Å and 1 C at 1.33 Å", "O4": "1 C at 1.26 Å", "N1": "2 O at 1.24 Å (122° apart) and 1 C at 1.42 Å", "N2 and N3": "2 H at 1.01 to 1.02 Å (119 to 120° apart) and 1 C at 1.34 to 1.35 Å"}, "lowest_mixture_of_other_formulas": [{"formula": "NH4CH2O2N", "space_group": "Ibam", "share_of_atoms": 0.418, "formation_energy_eV_per_atom": -0.731, "structure_is_from": "the Materials Project"}, {"formula": "NH4HCO3", "space_group": "Pccn", "share_of_atoms": 0.326, "formation_energy_eV_per_atom": -0.965, "structure_is_from": "the Materials Project"}, {"formula": "C", "share_of_atoms": 0.234}, {"formula": "N2", "space_group": "P4_2/mnm", "share_of_atoms": 0.022, "formation_energy_eV_per_atom": -0.047, "structure_is_from": "the Materials Project"}], "energy_above_that_mixture_meV_per_atom": 275}, "measured": ["Measured at 298 K: a = 3.762 Å, b = 10.230 Å, c = 11.810 Å, α = 98.63°, β = 92.42° and γ = 99.33° (Acta Crystallographica E, 2005; COD 2206997). The relaxed volume is 8.9% smaller. In the measured cell, the relaxed fractional coordinates put every atom but H within 0.11 Å of its measured place, and every H within 0.35 Å. A measured place of H is often rough, above all where it was found with X-rays, which hardly see H and put it too near the atom that it is bonded to.", "Measured: volume 9.62 Å³/atom (298 K, diffraction)."], "structure": {"cell": {"a": 3.55, "b": 10.038, "c": 11.602, "alpha": 98.87, "beta": 93.16, "gamma": 98.3}, "sites": [["C", "2i", 0.0061, 0.236, 0.4605], ["C", "2i", 0.089, 0.9269, 0.716], ["C", "2i", 0.1118, 0.1697, 0.2249], ["C", "2i", 0.1395, 0.8948, 0.5991], ["C", "2i", 0.1969, 0.3345, 0.4024], ["C", "2i", 0.2504, 0.3019, 0.2856], ["C", "2i", 0.3399, 0.6893, 0.0636], ["H", "2i", 0.2064, 0.0266, 0.7645], ["H", "2i", 0.1847, 0.8253, 0.1953], ["H", "2i", 0.1622, 0.5987, 0.2024], ["H", "2i", 0.2913, 0.9698, 0.5541], ["H", "2i", 0.3235, 0.2095, 0.0812], ["H", "2i", 0.2972, 0.4363, 0.4489], ["H", "2i", 0.241, 0.8848, 0.063], ["H", "2i", 0.3577, 0.4958, 0.0917], ["H", "2i", 0.4066, 0.3766, 0.241], ["O", "2i", 0.0989, 0.3834, 0.636], ["O", "2i", 0.1658, 0.1313, 0.1132], ["O", "2i", 0.2413, 0.8158, 0.3703], ["O", "2i", 0.4589, 0.6707, 0.9627], ["N", "2i", 0.0473, 0.73, 0.4183], ["N", "2i", 0.2745, 0.8136, 0.1137], ["N", "2i", 0.2842, 0.5874, 0.1254]], "relaxed_in": "r²SCAN+rVV10", "before_relaxation": {"source": "a measured one from the Crystallography Open Database", "space_group": "P-1", "cell": {"a": 3.762, "b": 10.23, "c": 11.81, "alpha": 98.63, "beta": 92.42, "gamma": 99.33}, "sites": [["C", "2i", 0.0116, 0.2356, 0.4568], ["C", "2i", 0.0751, 0.924, 0.714], ["C", "2i", 0.1238, 0.1684, 0.2285], ["C", "2i", 0.1306, 0.8919, 0.6001], ["C", "2i", 0.2048, 0.3301, 0.4002], ["C", "2i", 0.261, 0.2963, 0.287], ["C", "2i", 0.3543, 0.6886, 0.0643], ["H", "2i", 0.172, 0.0089, 0.7532], ["H", "2i", 0.2054, 0.8184, 0.1797], ["H", "2i", 0.2297, 0.6034, 0.1934], ["H", "2i", 0.2615, 0.9546, 0.5616], ["H", "2i", 0.2941, 0.1909, 0.0924], ["H", "2i", 0.2953, 0.4159, 0.439], ["H", "2i", 0.3154, 0.8743, 0.0746], ["H", "2i", 0.355, 0.5124, 0.0985], ["H", "2i", 0.392, 0.3591, 0.2486], ["O", "2i", 0.0857, 0.3821, 0.6276], ["O", "2i", 0.174, 0.1289, 0.1178], ["O", "2i", 0.233, 0.8127, 0.3754], ["O", "2i", 0.4669, 0.6714, 0.9667], ["N", "2i", 0.0483, 0.7295, 0.4233], ["N", "2i", 0.283, 0.8079, 0.112], ["N", "2i", 0.3076, 0.59, 0.1259]]}}, "notes_on_the_results": {"notes": ["DFT reaches this structure both by itself and after a learned potential has taken the relaxation's first steps. No distortion of lower symmetry was looked for, except any that an order of spins or orbitals brings, so the crystal may be unstable against one.", "Its volume ends 9% smaller than in the measured structure from which it began. The calculation leaves out thermal and zero-point expansion.", "The strongest bonds, judged by their lengths, form separate C₆H₅O₃N and CH₄ON₂ groups, and the shortest contact between those is H–O at 1.50 Å. Between atoms other than H it is O–O at 2.53 Å.", "No moments survive from a start with parallel spins.", "The band gap is indirect, from the zone-boundary point k = (0, 0.5, −0.5) to the zone-boundary point k = (0.5, 0, −0.5). The least direct gap lies at the zone-boundary point k = (0, 0, 0.5). Here k is in the reciprocal axes of the conventional cell."]}, "run_times": {"relaxation_and_ground_state": ["The learned potential PET-MAD, first guess at the structure, which DFT may not use (46 atoms): 22 s on 4 vCPUs (Intel Xeon).", "r²SCAN+rVV10 single point, 2 runs (46 atoms, 24 k-points, spin-polarised): 8 to 14 s each on 16 vCPUs (AMD EPYC).", "r²SCAN+rVV10 relaxation, 5 runs (46 atoms): from 8 s (24 k-points, 2 steps) to 33 s (24 k-points, 14 steps) on 16 vCPUs (AMD EPYC), summing to 94 s.", "r²SCAN+rVV10 single point with band energies, 2 runs (46 atoms, 24 k-points): 14 s (bands at 66 k-points) and 15 s (bands at 100 k-points) on 16 vCPUs (AMD EPYC).", "Together these used 40 vCPU-minutes."]}}